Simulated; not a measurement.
{"formula": "K2RaMnV2O8", "space_group": "P-3m1", "property": "magnetic ordering temperature, exchange couplings and magnons", "method": {"name": "r²SCAN+U (U = 1.7 eV on Mn and 1 eV on V) fit to collinear orders' energies, with a classical Monte Carlo", "program": "The DFT code and UppASD 6.0.2", "known_error": "On oxides and fluorides with a U it was mostly too low, and came within a quarter of the measured ordering temperature for 7 of 9 in our first test but only 1 of 11 in a second, where it gave 0.1 to 2 times the measured one, and it was far too high for a ferromagnetic iodide."}, "notes": ["These values belong to the calculated collinear order, which may well not be the real one, and another order would have others.", "The couplings are from the energies of collinear orders, with the relaxed crystal held. 6 runs were made, in cells of up to 28 atoms. The k-meshes have 24 to 36 points.", "They are fitted to E = −Σ J e·e over pairs of unit vectors, so a positive J favours parallel spins. There are 3 couplings, out to 9.4 Å, which take in those of longer bonds. They have as many terms as there are energies, so nothing tests the fit.", "The model leaves out anisotropy, which can hold a collinear order against a small gain.", "The Curie–Weiss temperature is much rougher than an ordering temperature, and can have the wrong sign where couplings compete.", "A coupling's neighbours are the number of such pairs that an atom of its first site has, on average.", "With the same couplings, quantum spins S would have mean-field and Curie–Weiss temperatures (S + 1)/S times as large as these classical ones.", "With a U the couplings and magnons may still be too strong. Classical spins order too low, which can hide that in the temperature.", "The values leave out spin–orbit coupling.", "The remaining notes are on the crystal's structure and ground state.", "Nearly all the compounds of Ra from which the hull is built are copies of like elements' compounds, so a missing competing phase is likelier than usual.", "In our tests on oxides of divalent Mn or Ni, the gap in r²SCAN with a U was mostly too narrow, by up to 1.8 eV.", "r²SCAN+U can choose the wrong magnetic order, or give one to a crystal that really has none."], "caution": "Some of these results are doubtful; see the notes after them.", "structure": {"cell": {"a": 5.736, "c": 7.456}, "sites": [["K", "2d", "1/3", "2/3", 0.3396], ["Ra", "1a", 0, 0, 0], ["Mn", "1b", 0, 0, 0.5], ["V", "2d", "1/3", "2/3", 0.7633], ["O", "2d", "1/3", "2/3", 0.9886], ["O", "6i", 0.1706, 0.8294, 0.6827]], "relaxed_in": "r²SCAN+U (U = 1.7 eV on Mn and 1 eV on V)", "starting_structure": "a guess, made by putting other elements into another crystal's structure, with its cell estimated from like compounds, by learned potentials and a fit to DFT's volumes"}, "values": {"curie_temperature_K": null, "mean_field_temperature_K": null, "curie_weiss_temperature_K": 8.7, "model_keeps_the_order": false, "magnon_bandwidth_meV": null, "mean_spins_with_what_they_induce_μB": {"Mn": 5.0}, "chief_couplings": [{"pair": "Mn–Mn", "distance_Å": 5.74, "neighbours": 6, "J_meV": 0.38}, {"pair": "Mn–Mn", "distance_Å": 7.46, "neighbours": 2, "J_meV": -0.02}, {"pair": "Mn–Mn", "distance_Å": 9.41, "neighbours": 12, "J_meV": 0.0}]}, "ground_state": {"method": "r²SCAN+U", "program": "dft", "energy_above_hull_meV_per_atom": 0, "magnetic_order": "ferromagnetic", "kind_of_order_is_decided_in_this_method": false}, "notes_on_the_results": {"notes": ["All of one atom's couplings add up to: Mn +2.25 meV.", "Cooled in UppASD, the model ends in another collinear order, 0.04 meV per spin below this order. That gain is 3.7% of the cooled state's energy. In that state the Mn–Mn pairs at 7.46 Å that are parallel in this order have a mean cosine of −1.00, and the Mn–Mn pairs at 9.41 Å that are parallel in this order have a mean cosine of −1.00.", "In a classical Monte Carlo (UppASD) the cooled state orders at 5.4 K, against 9.0 K in mean field. Since that state isn't the collinear order that was calculated, neither of its temperatures is given as a value.", "The remaining notes are on the crystal's structure and ground state.", "The magnetic order is undecided, since the lowest states are too close to rank with confidence.", "The gap depends on the order: in r²SCAN+U and on the same k-points, another state, with opposed spins and no net moment, has a gap that is 0.05 eV wider."]}, "run_times": {"this_property": ["r²SCAN+U single point, 4 runs (28 atoms, 24 k-points, spin-polarised): 15 to 38 s each on 16 vCPUs (Intel Xeon), summing to 2.0 min.", "r²SCAN+U single point, 2 runs (28 atoms, 36 k-points, spin-polarised): 60 to 62 s each on 4 vCPUs (Intel Xeon).", "UppASD, classical Heisenberg Monte Carlo temperature scan with the model's ground state (1 spin and 10 couplings per cell, supercells of some thousands of spins): 36 s on 16 vCPUs (AMD EPYC).", "Together these used 49 vCPU-minutes."]}}